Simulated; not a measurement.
{"formula": "Fe3Co5", "space_group": "P4/mmm", "property": "orbital make-up of the electronic states", "method": {"name": "r²SCAN, with Löwdin's projections of the states", "program": "our DFT code", "known_error": "In our tests on 61 crystals, our DFT code and VASP agreed within 0.05 eV on a centre and 1 point on a share nine times in ten, but another choice of orbitals often changes a share by 10 to 60% of itself, and typically moves a centre by 0.1 eV, or by 0.3 for an early metal's d and 0.7 for a metal's p."}, "notes": ["Our DFT code projects the states on free atoms' orbitals, made orthogonal by Löwdin's method, and our own script averages over energy, so counts and shares are approximate.", "A shell's centre is the mean energy of the middle 80% of its filled states, over all its element's atoms, and its marks are the means around their 10% and 90% points. Its count includes its share of the bonds, so a formally empty shell has one too.", "Energies are from the Fermi level, and states are counted down to −12 eV. A shell may have gaps between its marks, so its centre is a mean and needn't be a level. Weight in a distant band can pull a mark far out, and the centre too.", "Densities of states are of both spins, and are converged to about 5%, except beside narrow peaks and in dips. Those at the Fermi level are averaged over about 0.1 eV, so beside a steep edge they take in its tail.", "The rest of the states lies in shells that aren't named, such as most elements' outer s, or in no orbital, as between the atoms. Most metals' empty p shells aren't projected on, so their neighbours' counts and shares take in part of that weight.", "The remaining notes are on the crystal's structure and ground state.", "r²SCAN puts the magnetic metals Cr, Fe and Co too low in energy beside many of their compounds, so one that has been made can seem unstable, most of all where that element is among its competing phases.", "r²SCAN can give a metal moments that are too large, or that the real one lacks, and can choose the wrong order."], "values": {"filled_shells": {"Fe 3d": {"electrons_per_atom": 6.7, "centre_eV": -3.43, "lower_mark_eV": -5.5, "upper_mark_eV": -1.7}, "Co 3d": {"electrons_per_atom": 7.7, "centre_eV": -3.1, "lower_mark_eV": -5.2, "upper_mark_eV": -1.5}}, "states_at_the_fermi_level_per_eV_per_atom": 0.76, "mean_states_per_eV_per_atom_in_ranges_from_the_fermi_level": {"−1.5 to 0 eV": 0.42, "−0.3 to 0 eV": 0.6, "0 to 0.3 eV": 0.81, "0 to 1.5 eV": 1.15}, "shares_at_the_fermi_level_percent": {"Co 3d": 58, "Fe 3d": 29, "the rest": 14}, "states_at_the_fermi_level_per_eV_per_atom_of_its_element": {"Fe 3d": 0.58, "Co 3d": 0.7}}, "structure": {"cell": {"a": 5.65, "c": 2.832}, "sites": [["Fe", "1a", 0, 0, 0], ["Fe", "2f", 0, 0.5, 0], ["Co", "1c", 0.5, 0.5, 0], ["Co", "4k", 0.2507, 0.2507, 0.5]], "relaxed_in": "r²SCAN", "starting_structure": "a calculated one from the Alexandria database"}, "ground_state": {"method": "r²SCAN", "program": "our DFT code", "energy_above_hull_meV_per_atom": 17, "magnetic_order": "ferromagnetic"}, "notes_on_the_results": {"notes": ["Within 1.5 eV of the Fermi level the density of states, per eV and atom and averaged over about 0.1 eV, is highest (2.13) at +1.40 eV. Within 1.5 eV of the Fermi level it is lowest (0.16) at −0.70 eV."]}, "run_times": {"this_property": ["Our DFT code, r²SCAN single point with density of states (8 atoms, 637 k-points, 3,312-point k-mesh for the density of states, spin-polarised): 30 s on 16 vCPUs (AMD EPYC)."]}}